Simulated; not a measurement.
{"reaction": "[Pt(OH)₄(H₂O)₂] + 2 H⁺ + 2 e⁻ ⇌ [Pt(OH)₂(H₂O)₂] + 2 H₂O", "what": "Reduction of Pt(IV) with only water's ligands, at a net charge of 0, to Pt(II), with a proton for each electron", "about": "An equilibrium in water at 25 °C and infinite dilution, of the sort that decides what wet etches, cleans and polishes dissolve and keep in solution. A complex here has one central atom, and is given in its lowest form found, with whatever number of bound waters that has. Ions and ligands are crossed to fill series, so many of these species would really precipitate, polymerise or react further, or form too slowly to be seen, and none of that is considered.", "series": ["Reduction of M(IV) with only water's ligands, at a net charge of 0, to M(II), with a proton for each electron", "Reduction of Pt(IV) with only water's ligands, at a net charge of q, to Pt(II), with a proton for each electron"], "method": {"solvent": "There are two models of the water, both inside a continuum. The fuller one gives each solute 12 explicit outer waters, beyond any that are bound to its centre. The other has no outer waters. The continuum has no hydrogen bonds, and hydrates small or highly charged ions too weakly, so without outer waters a reaction that neutralises charge is often too favourable by many powers of ten.", "structures": "The learned potential OrbMol-v2, with a cheap continuum and corrections from DFT, searched the number of bound waters, the donors, the protons' places, the shape and the conformation. The lowest forms were then relaxed in B3LYP-D4 by PySCF, in C-PCM water with SMD's radii, with def2-SVP on H to F, def2-TZVP on heavier atoms (less the main groups' f functions), and diffuse functions on N, chalcogens and halogens. They were ranked by their free energy in ωB97M-V, the main method, less 8 kJ/mol for each bound water, which is our estimate of its gain from outer waters. The lowest was given outer waters, as were any close second and any likely form with one or two more bound waters, which may last only among outer ones. The lowest of those was then taken, by that method and the potential's vibrations, or by DFT's own where those were in doubt. It's used in every method. The model with no outer waters uses the form from which that cluster was begun, which needn't be its own lowest. Except under its clusters, a species is described below as it is with no outer waters.", "outer_waters": "The learned potential searched about 250 arrangements of the outer waters on that form, and B3LYP-D4 relaxed the whole of the likeliest cluster in which the solute keeps its protons and ligands. Its vibrations are from one-sided differences of DFT's forces, less the potential's estimate of their anharmonic error. A solute X has the chemical potential of X(H₂O)₁₂, less that of (H₂O)₁₂ at a twelfth of the liquid's concentration. One minimum so stands for the liquid's many arrangements. Bound waters may come off as it relaxes, which leaves more than 12 outer ones, and those further ones are subtracted at water's own chemical potential. The solute's conformation isn't searched again among the waters, so it may keep an inner hydrogen bond that they would really open. A free ligand, or an ion with only water's ligands, usually has the mean of two or three independent searches. Any CCSD(T) value with outer waters is ωB97M-V's, plus what CCSD(T) changes in the reaction without them, in which each proton is for this counted as H₃O⁺ less H₂O. There is none if a species has another form among the waters.", "free_energies": "All methods share the terms for nuclear motion: a rigid rotor with B3LYP-D4's unscaled harmonic vibrations, from differences of its forces, with Grimme's free-rotor entropy for modes under about 100 cm⁻¹. Small imaginary wavenumbers, which waters' nearly free turns often give, count as real. The terms include the spin's multiplicity and the symmetry number, which for a complex and its clusters is that of its donors on the nearest ideal polyhedron, halved if it's chiral and its ligand isn't. A linear complex has the whole molecule's, if that is larger. Other forms, conformers and orbital degeneracy aren't counted. Solutes are at 1 mol/L, and water is the pure liquid.", "energies": "Final energies are single points by PySCF, in the def2-TZVPD basis with density fitting, in SMD's continuum of water at 25 °C, with SMD18's radii for Br and I and at least 2 Å for each metal. Elements past Kr have def2's scalar-relativistic core potentials, and there is no other relativity, no spin–orbit coupling and no counterpoise correction. The second continuum is C-PCM, with 1.2 times the van der Waals radii (1.32 Å for H, and at least 2.4 Å for metals) and no surface tensions. The values in a vacuum are on the same structures. There most ions with two or more negative charges don't bind their last electrons, which only the basis holds in. CCSD(T) is a composite estimate of its basis limit in a vacuum, with ωB97M-V's solvation energy added: Hartree–Fock in quadruple zeta, MP2's correlation extrapolated from triple and quadruple zeta (both by PySCF), and Psi4's DLPNO-CCSD(T) less its local MP2 in triple zeta, with its normal cut-offs, but for a tight one on pairs and looser ones on triples. The bases are jun-cc-pV(n+d)Z for H, B to F and Al to Cl, cc-pwCVnZ for the d block, and aug-cc-pwCVnZ less its highest diffuse shell for the heavier p block, with core potentials from Cu on. The d block's outer cores and the heavier p block's d shells are correlated, and other cores are frozen. On 14 small reactions of ours, the local approximation was 0.014 eV (0.6% of their mean size) from canonical CCSD(T) on average, and at most 0.04 eV (3%), and bound every complex a little too weakly.", "water": "With outer waters, a water molecule's chemical potential is the step from (H₂O)₁₂ to (H₂O)₁₃, by the means of about 16 searches of each. Without them, it's that of one molecule in the continuum, at 55.34 mol/L.", "electrons": "The electron is at the standard hydrogen electrode, with H₂ gas at 1 bar calculated in the same method.", "properties": "Charges, spins and Wiberg's bond orders are of ωB97M-V's orbitals in SMD, in intrinsic atomic orbitals that are built on the free atoms' Hartree–Fock orbitals. The frontier levels are that calculation's too, where the lowest empty one is often a diffuse state, and the dipole is about the centre of mass.", "tests": "Of 464 species that were searched again with twice the starts, 13 came out over 14 kJ/mol lower with outer waters, which is 2.5 powers of ten in a constant, and 13 as much higher. The largest fall was 25 kJ/mol. Of 925 searches of outer waters on ions that had several, 1 ended over 25 kJ/mol above their middle one, or the lower of two. Such a stray is left out, but wouldn't be noticed in a complex with a ligand, which nearly always has only one. In 189 reactions with no outer waters, ωB97M-V/def2-QZVPPD was 2.9 kJ/mol from the main method on average (4.2% of their free energies' mean size). In 189 reactions with no outer waters, ωB97M-V by Psi4 was 0.9 kJ/mol from the main method on average (1.3% of their free energies' mean size).", "runs": "The runs below include those on rival forms, whose warnings needn't apply to the forms that are used."}, "results": [{"model": "with 12 outer waters", "equation": "[Pt(OH)₄(H₂O)₂] + 2 H⁺ + 2 e⁻ ⇌ [Pt(OH)₂(H₂O)₂] + 2 H₂O", "known_error": "Against 76 potentials that were measured, or follow from measured constants, ωB97M-V's values with 12 outer waters were 0.20 V off on average (34% of their mean size), with a mean error of +0.12. The other methods' average misses were: PBE0-D3(BJ) 0.19, r²SCAN-D4 0.31, CCSD(T) 0.08 (on 12). Between like-charged cases that differ only in the ion or the ligand, the 104 changes were off by 35% of their measured mean size, and 96% of the 83 of 0.2 V or more had the right sign. Within one oxidation state, the 46 changes were off by 14% of their measured mean size, and 100% of the 35 of 0.2 V or more had the right sign. The check of ωB97M-V, whose marks were 0.3 V, 50% and 85%, was passed. For the 4 with this case's charges, the mean error was +0.08. For the 47 with only water's ligands, the mean error was +0.14, with a standard deviation of 0.27. Too few have this ion to give an error for those.", "scatter": "Independent searches of one solute's outer waters scatter by about 6 kJ/mol, which here is a standard deviation of about 0.02 in the value.", "standard potential against the hydrogen electrode, in V": {"ωB97M-V": 0.93, "PBE0-D3(BJ)": 0.92, "r²SCAN-D4": 0.64, "CCSD(T)": 0.91}, "agreement": "The 4 methods agree in sign, and span 0.29, or 31% of ωB97M-V's value. They share the structures and the model of the water, whose errors aren't in that spread."}, {"model": "with no outer waters", "equation": "[Pt(OH)₄(H₂O)₂] + 2 H⁺ + 2 e⁻ ⇌ [Pt(OH)₂(H₂O)₂] + 2 H₂O", "known_error": "Against 76 potentials that were measured, or follow from measured constants, ωB97M-V's values with no outer waters were 0.47 V off on average (83% of their mean size), with a mean error of +0.43. The other methods' average misses were: PBE0-D3(BJ) 0.36, r²SCAN-D4 0.27, LC-ωPBE-D3(BJ) 0.44, CCSD(T) 0.29 (on 12). Between like-charged cases that differ only in the ion or the ligand, the 104 changes were off by 29% of their measured mean size, and 99% of the 83 of 0.2 V or more had the right sign. Within one oxidation state, the 46 changes were off by 18% of their measured mean size, and 100% of the 35 of 0.2 V or more had the right sign. The check of ωB97M-V, whose marks were 0.3 V, 50% and 85%, was missed. For the 4 with this case's charges, the mean error was +0.25. For the 47 with only water's ligands, the mean error was +0.43, with a standard deviation of 0.37. Too few have this ion to give an error for those.", "standard potential against the hydrogen electrode, in V": {"ωB97M-V": 1.05, "PBE0-D3(BJ)": 1.01, "r²SCAN-D4": 0.75, "LC-ωPBE-D3(BJ)": 1.03, "CCSD(T)": 1.04}, "agreement": "The 5 methods agree in sign, and span 0.30, or 29% of ωB97M-V's value. They share the structures and the model of the water, whose errors aren't in that spread.", "in_another_continuum": {"ωB97M-V in C-PCM": 1.06}}], "change_per_unit_of_pH_V": -0.059, "free_energy's_parts_kJ_per_mol, with H₂ as the reductant": {"ωB97M-V energy in a vacuum": -140.1, "ωB97M-V SMD solvation": -51.5, "B3LYP-D4 nuclear motion, with spin and symmetry": -11.3, "total with no outer waters": -203.0, "ωB97M-V change to the model with outer waters": 24.2, "total with 12 outer waters": -178.8}, "species": [{"species": "[Pt(OH)₄(H₂O)₂]", "spin": "singlet", "spins_tried": ["singlet"], "coordination_number": 6, "shape": "octahedral", "opposite_each_other": ["H₂O and OH", "H₂O and OH", "OH and OH"], "bonds_to_the_centre": [{"donor": "OH", "B3LYP-D4_lengths_Å": [1.96, 1.961, 2.013, 2.013], "ωB97M-V_bond_orders": [0.61, 0.61, 0.46, 0.46]}, {"donor": "H₂O", "B3LYP-D4_lengths_Å": [2.11, 2.11], "ωB97M-V_bond_orders": [0.27, 0.27]}], "ωB97M-V_charges_e": {"Pt": 1.73, "H₂O, on average": 0.2, "OH, on average": -0.53}, "most_positive_proton": {"on": "O", "ωB97M-V_charge_e": 0.446, "B3LYP-D4_bond_length_Å": 0.976}, "ωB97M-V_levels_eV": {"highest filled": -9.927, "lowest empty": 0.267}, "ωB97M-V_dipole_D": 5.08, "ωB97M-V_SMD_solvation_energy_kJ_per_mol": -150.3, "CCSD_T1_diagnostic": 0.0178, "B3LYP-D4_zero_point_energy_kJ_per_mol": 275.7, "symmetry_number": 2, "searched": {"relaxations by the learned potential": 264, "constitutions ranked by DFT": 6, "forms that DFT began to relax": 5}, "B3LYP-D4_harmonic_wavenumbers_cm⁻¹": "96 136 152 158 160 184 196 208 215 219 232 238 244 252 256 409 411 534 561 610 610 668 673 780 785 958 966 1039 1044 1590 1592 3683 3685 3744 3747 3752 3754 3774 3777", "B3LYP-D4_atoms_Å": "Pt 0.000 0.000 0.000; O 1.842 -0.725 -0.729; O 1.034 0.923 1.591; O 0.274 1.637 -1.138; O -1.676 0.752 0.686; O -0.926 -0.925 -1.460; O -0.191 -1.635 1.158; H 1.762 -0.974 -1.669; H 2.072 -1.550 -0.261; H 1.382 1.786 1.297; H 0.418 1.128 2.319; H -0.513 2.193 -1.024; H -2.118 0.014 1.138; H -1.083 -0.240 -2.131; H -0.702 -2.282 0.647", "its_clusters_with_outer_waters": [{"hydrogen_bonds_given_to_the_outer_waters": 7, "hydrogen_bonds_taken_from_them": 9, "ωB97M-V_charge_on_them_e": -0.14, "B3LYP-D4_bonds_to_the_centre_Å": {"OH": [1.979, 1.993, 2.022, 2.022], "H₂O": [2.074, 2.089]}, "ωB97M-V_chemical_potential_less_that_with_no_outer_waters_kJ_per_mol": -37.2}, {"hydrogen_bonds_given_to_the_outer_waters": 7, "hydrogen_bonds_taken_from_them": 8, "ωB97M-V_charge_on_them_e": -0.11, "B3LYP-D4_bonds_to_the_centre_Å": {"OH": [1.987, 1.99, 2.021, 2.023], "H₂O": [2.07, 2.08]}, "ωB97M-V_chemical_potential_less_that_with_no_outer_waters_kJ_per_mol": -41.6}, {"hydrogen_bonds_given_to_the_outer_waters": 5, "hydrogen_bonds_taken_from_them": 8, "ωB97M-V_charge_on_them_e": -0.11, "B3LYP-D4_bonds_to_the_centre_Å": {"OH": [1.981, 1.986, 2.012, 2.028], "H₂O": [2.068, 2.076]}, "ωB97M-V_chemical_potential_less_that_with_no_outer_waters_kJ_per_mol": -37.9}], "the_first_cluster's_B3LYP-D4_atoms_Å": "Pt 0.000 0.000 0.000; O 1.890 -0.266 -0.850; O 1.007 0.938 1.551; O -0.174 1.743 -1.010; O -1.789 0.360 0.767; O -0.862 -0.979 -1.507; O 0.247 -1.712 1.047; H 1.770 -0.545 -1.817; H 2.374 -1.010 -0.372; H 1.278 1.862 1.255; H 0.472 1.044 2.395; H -1.119 1.950 -1.085; H -2.127 -0.447 1.222; H -1.676 -0.481 -1.732; H -0.374 -2.375 0.688; O -0.555 -1.550 3.584; H -0.196 -1.595 2.652; H -0.571 -0.589 3.780; O -2.915 -1.888 2.036; H -2.195 -1.898 2.703; H -2.611 -2.490 1.326; O -0.403 1.245 3.774; H -1.137 1.805 3.406; H 0.023 1.765 4.473; O -1.874 -3.155 -0.271; H -1.555 -2.434 -0.876; H -1.681 -3.993 -0.715; O 1.529 3.255 0.411; H 2.339 3.033 -0.098; H 0.808 2.922 -0.184; O 1.241 2.007 -3.302; H 0.657 1.933 -2.501; H 2.121 2.157 -2.910; O -3.322 0.561 -1.475; H -4.085 -0.034 -1.428; H -2.913 0.528 -0.574; O 1.484 -2.659 5.065; H 2.231 -2.049 4.975; H 0.757 -2.241 4.540; O 1.183 -0.775 -3.308; H 1.199 0.190 -3.517; H 0.304 -0.910 -2.876; O -2.314 2.460 2.325; H -2.121 1.731 1.672; H -1.987 3.271 1.907; O 2.786 -2.269 0.586; H 1.844 -2.212 0.912; H 3.340 -1.992 1.332; O 3.403 2.084 -1.308; H 4.364 1.976 -1.239; H 3.021 1.210 -1.081"}, {"species": "[Pt(OH)₂(H₂O)₂]", "spin": "singlet", "spins_tried": ["singlet"], "coordination_number": 4, "shape": "square planar", "opposite_each_other": ["H₂O and OH", "H₂O and OH"], "bonds_to_the_centre": [{"donor": "OH", "B3LYP-D4_lengths_Å": [1.982, 1.987], "ωB97M-V_bond_orders": [0.55, 0.54]}, {"donor": "H₂O", "B3LYP-D4_lengths_Å": [2.115, 2.116], "ωB97M-V_bond_orders": [0.27, 0.27]}], "ωB97M-V_charges_e": {"Pt": 0.84, "H₂O, on average": 0.18, "OH, on average": -0.6}, "most_positive_proton": {"on": "O", "ωB97M-V_charge_e": 0.446, "B3LYP-D4_bond_length_Å": 0.974}, "ωB97M-V_levels_eV": {"highest filled": -8.752, "lowest empty": 0.749}, "ωB97M-V_dipole_D": 8.93, "ωB97M-V_SMD_solvation_energy_kJ_per_mol": -140.2, "CCSD_T1_diagnostic": 0.0181, "B3LYP-D4_zero_point_energy_kJ_per_mol": 200.2, "symmetry_number": 2, "searched": {"relaxations by the learned potential": 264, "constitutions ranked by DFT": 4, "forms that DFT began to relax": 6}, "B3LYP-D4_harmonic_wavenumbers_cm⁻¹": "36 67 131 153 170 189 197 207 222 399 401 560 571 598 602 719 725 911 938 1586 1586 3705 3712 3764 3772 3776 3781", "B3LYP-D4_atoms_Å": "Pt 0.000 0.000 0.000; O 0.077 -0.898 -1.914; O 1.950 0.363 -0.112; O -0.125 0.859 1.782; O -2.082 -0.366 0.086; H 0.773 1.138 2.019; H -2.579 0.219 -0.513; H -0.054 -1.862 -1.868; H 2.394 -0.383 0.322; H 0.964 -0.778 -2.299; H -2.441 -0.188 0.974", "its_clusters_with_outer_waters": [{"hydrogen_bonds_given_to_the_outer_waters": 6, "hydrogen_bonds_taken_from_them": 6, "ωB97M-V_charge_on_them_e": -0.01, "B3LYP-D4_bonds_to_the_centre_Å": {"OH": [2.014, 2.014], "H₂O": [2.094, 2.095]}, "ωB97M-V_chemical_potential_less_that_with_no_outer_waters_kJ_per_mol": -23.9}, {"hydrogen_bonds_given_to_the_outer_waters": 6, "hydrogen_bonds_taken_from_them": 5, "ωB97M-V_charge_on_them_e": 0.0, "B3LYP-D4_bonds_to_the_centre_Å": {"OH": [2.01, 2.014], "H₂O": [2.073, 2.085]}, "ωB97M-V_chemical_potential_less_that_with_no_outer_waters_kJ_per_mol": -35.1}, {"hydrogen_bonds_given_to_the_outer_waters": 5, "hydrogen_bonds_taken_from_them": 5, "ωB97M-V_charge_on_them_e": 0.01, "B3LYP-D4_bonds_to_the_centre_Å": {"OH": [2.006, 2.02], "H₂O": [2.066, 2.094]}, "ωB97M-V_chemical_potential_less_that_with_no_outer_waters_kJ_per_mol": -39.3}], "the_first_cluster's_B3LYP-D4_atoms_Å": "Pt 0.000 0.000 0.000; O -0.273 -0.759 -1.932; O 1.963 0.293 -0.342; O 0.198 0.633 1.901; O -2.026 -0.367 0.388; H 0.961 1.238 1.948; H -2.567 -0.221 -0.437; H -0.246 -1.770 -1.831; H 2.392 -0.492 0.068; H 0.511 -0.506 -2.496; H -2.350 0.245 1.109; O -3.263 -4.782 1.997; H -3.163 -5.006 2.936; H -3.241 -5.639 1.541; O 2.025 0.121 -2.969; H 2.177 0.212 -1.980; H 2.625 -0.581 -3.262; O -1.297 -3.049 1.091; H -1.739 -2.193 0.919; H -1.997 -3.660 1.418; O -0.211 -3.326 -1.457; H 0.753 -3.503 -1.317; H -0.605 -3.330 -0.552; O 2.731 2.109 1.392; H 2.487 1.474 0.648; H 2.694 2.998 1.008; O 2.493 -3.633 -1.094; H 2.701 -3.086 -0.293; H 2.774 -4.532 -0.867; O -2.287 1.312 2.422; H -1.295 1.168 2.388; H -2.583 0.908 3.252; O 5.201 -1.384 2.384; H 5.200 -0.393 2.426; H 5.998 -1.614 1.884; O 2.898 -1.991 1.015; H 2.172 -2.027 1.685; H 3.734 -1.821 1.513; O 5.068 1.346 2.555; H 5.796 1.790 2.095; H 4.244 1.664 2.101; O 0.740 -1.931 2.754; H 0.044 -2.409 2.254; H 0.559 -0.978 2.549; O -3.013 -0.189 -2.080; H -3.254 0.694 -2.402; H -2.075 -0.310 -2.342"}], "run_times": ["a search by a learned potential (OrbMol-v2, with a cheap continuum), with single points by B3LYP-D4 in C-PCM water in PySCF, 3 runs (3 to 15 atoms): 18 to 106 s each on 8 vCPUs (AMD EPYC).", "relaxation of the likeliest forms by B3LYP-D4 in C-PCM water, in PySCF (15 atoms): 292 s on 8 vCPUs (AMD EPYC).", "a search by a learned potential (OrbMol-v2, with a cheap continuum), with single points and forces by B3LYP-D4 in C-PCM water in PySCF, 2 runs (11 to 15 atoms): 82 to 138 s each on 8 vCPUs (AMD EPYC, Intel Xeon).", "relaxation of the likeliest forms by B3LYP-D4 in C-PCM water, in PySCF, 2 runs (3 to 11 atoms): 17 to 288 s each on 4 vCPUs (AMD EPYC).", "vibrations by B3LYP-D4 in C-PCM water, in PySCF, 3 runs (2 to 11 atoms): 5 to 203 s each on 4 vCPUs (AMD EPYC, Intel Xeon).", "def2-TZVPD single points in PySCF, in four functionals in SMD water, and in ωB97M-V also in C-PCM and a vacuum, 7 runs (2 to 15 atoms): 5 to 361 s each on 4 vCPUs (AMD EPYC, Intel Xeon).", "vibrations by B3LYP-D4 in C-PCM water, in PySCF (15 atoms): 176 s on 16 vCPUs (AMD EPYC).", "a search of outer waters by a learned potential (OrbMol-v2, with a cheap continuum), 6 runs (47 to 51 atoms): 431 to 945 s each on 32 vCPUs (AMD EPYC, Intel Xeon).", "relaxation with outer waters by B3LYP-D4 in C-PCM water, in PySCF, 6 runs (47 to 51 atoms): 426 to 800 s each on 16 vCPUs (AMD EPYC, Intel Xeon).", "vibrations with outer waters by B3LYP-D4 in C-PCM water, in PySCF, 12 runs (47 to 51 atoms): 958 to 2,057 s each on 32 vCPUs (AMD EPYC, Intel Xeon).", "def2-TZVPD single points in PySCF, in three functionals in SMD water, 6 runs (47 to 51 atoms): 686 to 1,348 s each on 16 vCPUs (AMD EPYC).", "relaxation by B3LYP-D4 in C-PCM water, in PySCF (2 atoms): 17 s on 4 vCPUs (AMD EPYC)."]}